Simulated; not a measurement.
{"formula": "SrMg4Pt", "space_group": "Pmma", "property": "Bader charges", "method": {"name": "r²SCAN, with Bader's analysis of the density", "program": "our DFT code", "known_error": "In our tests on over 100 crystals, our DFT code's and VASP's mean charges of an element differed by 0.01 e in the median, and by about 0.3 e at most, in perchlorates, where our DFT code's match a calculation with all the electrons."}, "notes": ["Sites are numbered by element in the order of the structure's list, and are given only where an element's atoms differ by 0.05 e or more.", "A Bader charge is not an oxidation state: in a salt it's usually smaller, and in an alloy it also counts how the atoms share the space.", "Our own script averages the atoms' charges, and gives any maximum of the density on a bond between two like atoms of a non-metal or metalloid to those atoms.", "Electrons between the atoms, as in an electride, count as an atom's unless the density has a maximum there.", "The values leave out spin–orbit coupling."], "structure": {"cell": {"a": 8.841, "b": 4.289, "c": 7.839}, "sites": [["Sr", "2e", 0.25, 0, 0.4104], ["Mg", "2a", 0, 0, 0], ["Mg", "2f", 0.25, 0.5, 0.0393], ["Mg", "4j", 0.0708, 0.5, 0.7142], ["Pt", "2e", 0.25, 0, 0.8121]], "relaxed_in": "r²SCAN", "starting_structure": "a calculated one from the Alexandria database"}, "values": {"mean_charges_e": {"Sr": 1.24, "Mg": 0.8, "Pt": -4.44}, "charges_of_unlike_sites_e": {"Mg1": 1.29, "Mg2": 0.57, "Mg3": 0.67}, "mean_basin_volumes_Å3": {"Sr": 23.3, "Mg": 16.9, "Pt": 57.8}}, "ground_state": {"method": "r²SCAN", "program": "our DFT code", "energy_above_hull_meV_per_atom": 8, "magnetic_order": "none"}, "run_times": {"this_property": ["Our DFT code, r²SCAN single point with Bader charges (12 atoms, 320 k-points): 14 s on 16 vCPUs (AMD EPYC)."]}}